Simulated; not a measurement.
{"formula": "Sc2Pt2InGa3", "space_group": "Cm", "property": "plasma frequency and Fermi velocity", "method": {"name": "r²SCAN", "program": "The DFT code and BoltzTraP2 26.3.1", "known_error": "In our tests on 28 metals, its plasma frequencies missed the measured ones by 13% in the median and were mostly too high, most of all in the magnets Fe and FeSn, at 1.7 and 2.6 times the measured."}, "notes": ["BoltzTraP2 interpolated the bands from 1101 irreducible k-points. The sums over the Fermi surface are at 300 K, without spin–orbit coupling. The plasma frequency is Drude's, unscreened. All electrons are taken to have one mean free path λ, which isn't calculated. Correlations that make electrons heavier are left out."], "values": {"plasma_frequency_eV": 4.08, "rms_fermi_velocity_1e5_m_per_s": 5.62, "resistivity_times_mean_free_path_1e-16_ohm_m2": 17.7, "lowest_plasma_frequency_eV": 3.37, "highest_plasma_frequency_eV": 4.79, "resistivity_times_mean_free_path_along_best_axis_1e-16_ohm_m2": 13.1, "resistivity_times_mean_free_path_along_worst_axis_1e-16_ohm_m2": 25.3}, "structure": {"cell": {"a": 9.859, "b": 4.255, "c": 6.789, "beta": 90.88}, "sites": [["Sc", "2a", 0, 0, 0], ["Sc", "2a", 0.1664, 0, 0.5367], ["Pt", "2a", 0.2819, 0, 0.0139], ["Pt", "2a", 0.8737, 0, 0.5451], ["In", "2a", 0.4602, 0, 0.3201], ["Ga", "2a", 0.4512, 0, 0.73], ["Ga", "2a", 0.7064, 0, 0.8298], ["Ga", "2a", 0.7287, 0, 0.2274]], "relaxed_in": "r²SCAN", "starting_structure": "a calculated one from the Open Quantum Materials Database"}, "ground_state": {"method": "r²SCAN", "program": "dft", "energy_above_hull_meV_per_atom": 27, "magnetic_order": "none"}, "notes_on_the_results": {"notes": ["The plasma frequency is 4.79 eV along b, 3.96 at 10° from a and 3.37 at 10° from the normal to the ab plane, with a root mean square of 4.08. On their own k-mesh, these sums have 0.36 states per eV and atom at the Fermi level.", "The resistivity times λ is 13.1 × 10⁻¹⁶ Ω m² along b, 18.7 at 13° from a and 25.3 at 13° from the normal to the ab plane, with a harmonic mean of 17.7."]}, "run_times": {"this_property": ["r²SCAN single point with band energies, 5 runs (8 atoms, 320 k-points): from 15 s (bands at 164 k-points) to 33 s (bands at 1,101 k-points) on 16 vCPUs (AMD EPYC), summing to 1.8 min.", "BoltzTraP2, band interpolation and Boltzmann transport, 3 runs (8 atoms): from 6 s (4 bands, 164 irreducible k-points) to 10 s (5 bands, 1,101 irreducible k-points) on 4 vCPUs (AMD EPYC), summing to 24 s.", "Together these used 31 vCPU-minutes."]}}